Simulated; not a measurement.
{"formula": "C2H6NaO3PSe", "space_group": "P2_1/c", "property": "relaxed structure and formation energy", "method": {"name": "r²SCAN+rVV10", "program": "dft", "known_error": "On molecular and organic crystals with hydrogen in our tests, none with a Hubbard U, it put 14 formation energies 0.1 eV per atom below their measured enthalpies, and made volumes 5% too small, on average. Its competing phases and elements may have used any of our builds. Put on one zero, their energies agreed within 0.13 meV per atom in nine of ten, but about one magnetic run in fifty ended in another state."}, "notes": ["The hull is built from a list of measured and predicted phases of these elements, in the same method. Most of those were relaxed by a learned potential and then loosely by DFT, which in a few left the potential's cell as it was.", "The formation energy leaves out zero-point energy, which matters with so much hydrogen.", "An organic compound can lie far above the hull and still keep, since its bonds change only over high barriers.", "The groups are judged by their atoms' distances, and leave out bonds to metals.", "A label such as H1 counts that element's sites, in the structure's order.", "The gap in r²SCAN+rVV10 is typically 20 to 30% too narrow, by our tests."], "structure": {"cell": {"a": 10.811, "b": 8.912, "c": 6.524, "beta": 93.95}, "sites": [["Na", "4e", 0.0266, 0.2203, 0.4136], ["H", "4e", 0.2503, 0.0953, 0.3486], ["H", "4e", 0.1741, 0.5777, 0.782], ["H", "4e", 0.3269, -0.0431, 0.2066], ["H", "4e", 0.3382, 0.1953, 0.6503], ["H", "4e", 0.452, 0.1688, 0.8613], ["H", "4e", 0.4874, 0.1211, 0.607], ["C", "4e", 0.2374, 0.4919, 0.7322], ["C", "4e", 0.4144, 0.126, 0.7139], ["P", "4e", 0.165, 0.5165, 0.3393], ["O", "4e", 0.1008, 0.6616, 0.3768], ["O", "4e", 0.1035, 0.0936, 0.6918], ["O", "4e", 0.1878, 0.0803, 0.0472], ["Se", "4e", 0.3542, 0.5798, 0.2484]], "relaxed_in": "r²SCAN+rVV10", "before_relaxation": {"source": "a measured one from the Crystallography Open Database", "space_group": "P2_1/c", "cell": {"a": 10.768, "b": 9.428, "c": 6.735, "beta": 94.54}, "sites": [["Na", "4e", 0.0197, 0.2391, 0.4422], ["H", "4e", 0.1839, 0.0091, 0.3181], ["H", "4e", 0.2304, 0.6121, 0.679], ["H", "4e", 0.3183, 0.0182, 0.2389], ["H", "4e", 0.3472, 0.1907, 0.651], ["H", "4e", 0.436, 0.1691, 0.8476], ["H", "4e", 0.4847, 0.1338, 0.6373], ["C", "4e", 0.2328, 0.5111, 0.7065], ["C", "4e", 0.4128, 0.1323, 0.7154], ["P", "4e", 0.1629, 0.5099, 0.3208], ["O", "4e", 0.0993, 0.6494, 0.3325], ["O", "4e", 0.1037, 0.1044, 0.6923], ["O", "4e", 0.182, 0.0649, 0.0343], ["Se", "4e", 0.3534, 0.5614, 0.2359]]}}, "values": {"formation_energy_eV_per_atom": -0.881, "energy_above_hull_meV_per_atom": 128, "cohesive_energy_eV_per_atom": 4.12, "band_gap_eV": 4.27, "gap_is_direct": true, "least_direct_gap_eV": 4.27, "density_g_per_cm3": 2.24, "volume_Å3_per_atom": 11.2, "magnetic_order": "none", "covalent_groups_of_non_metals_per_formula_unit": {"C2H6O3PSe": 1}, "dimensions_of_bonding": 2, "is_polar": false, "nearest_neighbours_Å": {"H–C": 1.09, "C–O": 1.44, "P–O": 1.5, "C–Se": 1.96, "Na–O": 2.25}, "neighbours": {"Na": "5 O at 2.25 to 2.60 Å [1 more O at 3.19 Å]", "H1, H2, H3, H4, H5 and H6": "1 C at 1.09 Å", "C1": "3 H at 1.09 Å and 1 O at 1.44 Å", "C2": "3 H at 1.09 Å and 1 Se at 1.96 Å", "P": "3 O (2 at 1.50 and 1 at 1.61 Å) and 1 Se at 2.24 Å", "O1 and O2": "1 P at 1.50 Å and 2 Na at 2.25 to 2.39 Å", "O3": "1 C at 1.44 Å, 1 P at 1.61 Å (C–O–P 120°) and 1 Na at 2.60 Å", "Se": "1 C at 1.96 Å and 1 P at 2.24 Å (C–Se–P 96°)"}, "shortest_distances_of_other_pairs_Å": {"Na–Na": 3.3}, "lowest_mixture_of_other_formulas": [{"formula": "CH4", "space_group": "I-43m", "share_of_atoms": 0.536, "formation_energy_eV_per_atom": -0.258, "structure_is_from": "the Materials Project"}, {"formula": "NaPO3", "space_group": "P-1", "share_of_atoms": 0.357, "formation_energy_eV_per_atom": -2.44, "structure_is_from": "the Materials Project"}, {"formula": "Se", "share_of_atoms": 0.071}, {"formula": "C", "share_of_atoms": 0.036}], "energy_above_that_mixture_meV_per_atom": 128}, "measured": ["The calculation began from the structure of COD 8102809 (Zeitschrift für Kristallographie - New Crystal Structures 225, 569, 2010).", "Measured: volume 12.17 Å³/atom (233 K, diffraction)."], "notes_on_the_results": {"notes": ["DFT reaches this structure both by itself and after a learned potential has taken the relaxation's first steps. No distortion of lower symmetry was looked for, except any that an order of spins or orbitals brings, so the crystal may be unstable against one.", "Its volume ends 8% smaller than in the measured structure from which it began. The calculation leaves out thermal and zero-point expansion.", "Through its 5 O, Na shares edges with 2 Na and 1 P, and corners with 3 P. Through its 3 O and 1 Se, P shares an edge with 1 Na, and corners with 3 Na. That count leaves out C.", "The strongest bonds, judged by their lengths, form layers, and the shortest contact between those is H–H at 2.38 Å. Between atoms other than H it is C–Se at 3.62 Å.", "The formation energy is relative to bcc Na, H₂ molecules, graphite, black P (measured enthalpies usually start from red P or else from white P, which lies higher), O₂ molecules and trigonal Se.", "No moments survive from a start with parallel spins.", "The band gap is direct, at Γ."]}, "run_times": {"relaxation_and_ground_state": ["The learned potential PET-MAD, first guess at the structure, which DFT may not use (56 atoms): 20 s on 4 vCPUs (Intel Xeon).", "r²SCAN+rVV10 single point, 2 runs (56 atoms, 16 k-points, spin-polarised): 15 to 19 s each on 16 vCPUs (AMD EPYC).", "r²SCAN+rVV10 relaxation, 5 runs (56 atoms): from 14 s (16 k-points, 2 steps) to 70 s (16 k-points, 22 steps) on 16 vCPUs (AMD EPYC), summing to 3.2 min.", "r²SCAN+rVV10 single point with band energies, 2 runs (56 atoms, 16 k-points): 10 s (bands at 5 k-points) and 31 s (bands at 68 k-points) on 16 vCPUs (AMD EPYC).", "Together these used 72 vCPU-minutes."]}}